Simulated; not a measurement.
{"series": "Metals through monolayer 1H-WSe₂ with no defect", "what_changes": "the metal", "about": "These values are gathered from the members' own records, and the series may have further members that aren't given here. A pair of members is compared in the methods that have both. The methods disagree on it if two put it in opposite orders, each by more than any stated margin, and it's otherwise too close to tell if one is within that margin. Signs are counted likewise. A percentage is null where the mean size is within the margin. Agreement between methods doesn't show that they're right.", "quantities": [{"quantity": "the barrier for one neutral atom to pass through, from where it lands on the upper face (0 where it falls into the opening; a low one can hide a deep trap, as it leaves out the energy to get away), in eV", "methods_and_checks": ["Plane-wave PAW DFT in our DFT code, on a neutral, free-standing sheet. r²SCAN+rVV10 (in TaS₂ and NbS₂, rev-vdW-DF2) relaxed the minima and paths, which the learned potential PET-MAD-S 1.6 proposed, and the other functionals are single points at its structures. The barriers are unchecked, as we found no measured one for a metal's passage through a known opening. Against related measurements, mostly on supported sheets or bulk crystals, r²SCAN+rVV10 missed two of our marks. Taking a top under the free atom's energy plus 0.3 eV as passable, it gave 4 of 5 reported outcomes (3 of them inferred with DFT's help), but not the only one that was blocked, Au at bilayer silica. For K on graphene it gave a binding 46% (0.46 eV) stronger, and a height just over 7% lower, than those on graphite, against marks of 25% and 7%. It met our marks on 6 bond lengths in graphene's holes (1.2% off on average; 4 are EXAFS fits of N-doped carbon powders) and on adatoms' sites and magnetism (5 of 6 right, but not Co's site). The search can miss a lower path or minimum. A second one, with other random starts and twice the effort, moved 5 of 58 random cases' barriers by over 0.1 eV: one down by 0.4 eV (53%), and four up by 8 to 14%. Another learned potential led DFT to a barrier over 0.1 eV lower in 2 of 27 (by 4 to 5%), and to such a deeper minimum in 1 of 28 (by 7% of its binding). Cells about twice as large moved 10 barriers by 0.05 eV on average (1.5% of their mean, but 45% of the smallest), and their binding energies by up to 7%, though the cases that depend most on the k-mesh weren't among them. In 4 cases VASP, on the same structures, differed by up to 0.02 eV in the barrier (at most 8%) and up to 0.13 eV in the binding energy (29% of that one)."], "members": [{"member": "Li", "r²SCAN+rVV10": 2.95, "HSE06+rVV10": 2.79, "rev-vdW-DF2": 3.02, "RPBE": 2.9}, {"member": "Na", "r²SCAN+rVV10": 6.1, "HSE06+rVV10": 6.09, "rev-vdW-DF2": 6.05, "RPBE": 6.21}, {"member": "Mg", "r²SCAN+rVV10": 3.72, "HSE06+rVV10": 3.74, "rev-vdW-DF2": 4.26, "RPBE": 4.41}, {"member": "Al", "r²SCAN+rVV10": 2.29, "HSE06+rVV10": 2.27, "rev-vdW-DF2": 2.56, "RPBE": 2.54}, {"member": "K", "r²SCAN+rVV10": 8.54, "HSE06+rVV10": 8.39, "rev-vdW-DF2": 8.25, "RPBE": 8.77}, {"member": "Ca", "r²SCAN+rVV10": 4.41, "HSE06+rVV10": 4.37, "rev-vdW-DF2": 4.34, "RPBE": 4.65}, {"member": "Sc", "note": "In r²SCAN+rVV10 the cell's moment is 3 μB at the upper landing and 1 at the top, so the barrier assumes that the spin changes freely on the way.", "r²SCAN+rVV10": 1.58, "HSE06+rVV10": 1.42, "rev-vdW-DF2": 1.62, "RPBE": 1.77}, {"member": "Ti", "note": "A trap lies on the path, out of which the atom has to climb about 1.9 eV in r²SCAN+rVV10, more than the barrier from above. The highest hop stays outside the sheet, on one face, so the crossing itself is easier than the barrier. In r²SCAN+rVV10 the cell's moment is 4 μB at the upper landing and 2 at the top, so the barrier assumes that the spin changes freely on the way.", "r²SCAN+rVV10": 0.75, "HSE06+rVV10": 0.86, "rev-vdW-DF2": 0.41, "RPBE": 0.43}, {"member": "V", "note": "A trap lies on the path, out of which the atom has to climb about 1.9 eV in r²SCAN+rVV10, more than the barrier from above. In r²SCAN+rVV10 the cell's moment is 5 μB at the upper landing and 3 at the top, so the barrier assumes that the spin changes freely on the way. The top is a crossing of two electronic states, and not a smooth saddle. Other functionals would put that crossing elsewhere, so their single points there are probably too low.", "r²SCAN+rVV10": 1.41, "HSE06+rVV10": 1.52, "rev-vdW-DF2": 1.1, "RPBE": 1.2}, {"member": "Cr", "note": "In r²SCAN+rVV10 the cell's moment is 6 μB at the upper landing and 2 at the top, so the barrier assumes that the spin changes freely on the way.", "r²SCAN+rVV10": 2.48, "HSE06+rVV10": 2.86, "rev-vdW-DF2": 1.99, "RPBE": 2.28}, {"member": "Mn", "note": "In r²SCAN+rVV10 the cell's moment is 5 μB at the upper landing and 3 at the top, so the barrier assumes that the spin changes freely on the way.", "r²SCAN+rVV10": 1.02, "HSE06+rVV10": 1.43, "rev-vdW-DF2": 0.56, "RPBE": 0.72}, {"member": "Fe", "note": "In r²SCAN+rVV10 the cell's moment is 2 μB at the upper landing and 4 at the top, so the barrier assumes that the spin changes freely on the way. At the top an electronic state lies 0.13 eV under the one that the band followed. Its energy is given, though the structure isn't that state's own saddle.", "r²SCAN+rVV10": 0.8, "HSE06+rVV10": 0.43, "rev-vdW-DF2": 0.93, "RPBE": 0.88}, {"member": "Co", "r²SCAN+rVV10": 0.96, "HSE06+rVV10": 1.16, "rev-vdW-DF2": 0.83, "RPBE": 0.94}, {"member": "Ni", "r²SCAN+rVV10": 1.43, "HSE06+rVV10": 1.49, "rev-vdW-DF2": 1.48, "RPBE": 1.76}, {"member": "Cu", "r²SCAN+rVV10": 2.17, "HSE06+rVV10": 2.36, "rev-vdW-DF2": 2.35, "RPBE": 2.67}, {"member": "Zn", "r²SCAN+rVV10": 4.05, "HSE06+rVV10": 4.29, "rev-vdW-DF2": 4.42, "RPBE": 4.67}, {"member": "Ga", "r²SCAN+rVV10": 3.45, "HSE06+rVV10": 3.42, "rev-vdW-DF2": 3.72, "RPBE": 3.87}, {"member": "Nb", "note": "A trap lies on the path, out of which the atom has to climb about 2.9 eV in r²SCAN+rVV10, more than the barrier from above. In r²SCAN+rVV10 the cell's moment is 5 μB at the upper landing and 1 at the top, so the barrier assumes that the spin changes freely on the way.", "r²SCAN+rVV10": 0.86, "HSE06+rVV10": 0.89, "rev-vdW-DF2": 0.52, "RPBE": 0.75}, {"member": "Mo", "note": "A trap lies on the path, out of which the atom has to climb about 1.4 eV in r²SCAN+rVV10, more than the barrier from above. In r²SCAN+rVV10 the cell's moment is 6 μB at the upper landing and 0 at the top, so the barrier assumes that the spin changes freely on the way.", "r²SCAN+rVV10": 1.22, "HSE06+rVV10": 1.4, "rev-vdW-DF2": 0.29, "RPBE": 0.91}, {"member": "Ru", "note": "In r²SCAN+rVV10 the cell's moment is 2 μB at the upper landing and 0 at the top, so the barrier assumes that the spin changes freely on the way.", "r²SCAN+rVV10": 1.59, "HSE06+rVV10": 1.77, "rev-vdW-DF2": 1.25, "RPBE": 1.63}, {"member": "Pd", "r²SCAN+rVV10": 3.8, "HSE06+rVV10": 3.97, "rev-vdW-DF2": 3.73, "RPBE": 4.12}, {"member": "Ag", "r²SCAN+rVV10": 4.56, "HSE06+rVV10": 4.52, "rev-vdW-DF2": 4.74, "RPBE": 5.38}, {"member": "Cd", "r²SCAN+rVV10": 5.91, "HSE06+rVV10": 5.74, "rev-vdW-DF2": 6.33, "RPBE": 6.97}, {"member": "In", "r²SCAN+rVV10": 5.38, "HSE06+rVV10": 5.21, "rev-vdW-DF2": 5.52, "RPBE": 5.81}, {"member": "Sn", "note": "In r²SCAN+rVV10 the cell's moment is 2 μB at the upper landing and 0 at the top, so the barrier assumes that the spin changes freely on the way.", "r²SCAN+rVV10": 4.93, "HSE06+rVV10": 4.57, "rev-vdW-DF2": 4.92, "RPBE": 5.37}, {"member": "Sb", "note": "In r²SCAN+rVV10 the cell's moment is 3 μB at the upper landing and 1 at the top, so the barrier assumes that the spin changes freely on the way.", "r²SCAN+rVV10": 5.52, "HSE06+rVV10": 5.16, "rev-vdW-DF2": 5.13, "RPBE": 5.74}, {"member": "Cs", "r²SCAN+rVV10": 11.62, "HSE06+rVV10": 11.06, "rev-vdW-DF2": 11.1, "RPBE": 11.78}, {"member": "Hf", "note": "A trap lies on the path, out of which the atom has to climb about 3.0 eV in r²SCAN+rVV10, more than the barrier from above. The highest hop stays outside the sheet, on one face, so the crossing itself is easier than the barrier. In r²SCAN+rVV10 the cell's moment is 4 μB at the upper landing and 2 at the top, so the barrier assumes that the spin changes freely on the way.", "r²SCAN+rVV10": 0.42, "HSE06+rVV10": 0.37, "rev-vdW-DF2": 0.35, "RPBE": 0.4}, {"member": "Ta", "note": "A trap lies on the path, out of which the atom has to climb about 3.5 eV in r²SCAN+rVV10, more than the barrier from above. The highest hop stays outside the sheet, on one face, so the crossing itself is easier than the barrier. In r²SCAN+rVV10 the cell's moment is 5 μB at the upper landing and 3 at the top, so the barrier assumes that the spin changes freely on the way.", "r²SCAN+rVV10": 0.41, "HSE06+rVV10": 0.37, "rev-vdW-DF2": 0.31, "RPBE": 0.36}, {"member": "W", "note": "A trap lies on the path, out of which the atom has to climb about 3.5 eV in r²SCAN+rVV10, more than the barrier from above. In r²SCAN+rVV10 the cell's moment is 6 μB at the upper landing and 2 at the top, so the barrier assumes that the spin changes freely on the way.", "r²SCAN+rVV10": 0.46, "HSE06+rVV10": 0.53, "rev-vdW-DF2": 0.01, "RPBE": 0.36}, {"member": "Re", "note": "From above the atom can stop at a height of 2.5 Å, but a way that never rises more than 0.1 eV above that leads on to a minimum that is 1.04 eV lower, in r²SCAN+rVV10 on the coarser k-mesh, if the spin changes freely. So that minimum is taken as the landing.", "HSE06+rVV10": 0.82, "rev-vdW-DF2": 0.72, "RPBE": 0.75}, {"member": "Ir", "note": "A trap lies on the path, out of which the atom has to climb about 1.5 eV in r²SCAN+rVV10, more than the barrier from above.", "r²SCAN+rVV10": 1.35, "HSE06+rVV10": 1.37, "rev-vdW-DF2": 1.36, "RPBE": 1.71}, {"member": "Pt", "r²SCAN+rVV10": 2.46, "HSE06+rVV10": 2.43, "rev-vdW-DF2": 2.58, "RPBE": 3.05}, {"member": "Au", "r²SCAN+rVV10": 4.33, "HSE06+rVV10": 4.18, "rev-vdW-DF2": 4.55, "RPBE": 5.22}, {"member": "Pb", "note": "In r²SCAN+rVV10 the cell's moment is 2 μB at the upper landing and 0 at the top, so the barrier assumes that the spin changes freely on the way.", "r²SCAN+rVV10": 6.45, "HSE06+rVV10": 6.09, "rev-vdW-DF2": 6.22, "RPBE": 6.76}, {"member": "Bi", "note": "In r²SCAN+rVV10 the cell's moment is 3 μB at the upper landing and 1 at the top, so the barrier assumes that the spin changes freely on the way.", "r²SCAN+rVV10": 6.73, "HSE06+rVV10": 6.24, "rev-vdW-DF2": 6.29, "RPBE": 7.09}]}, {"quantity": "the atom's binding energy in the deepest minimum that was found at the opening with the sheet's atoms in their places, from the free atom (positive where it binds), in eV", "methods_and_checks": ["Plane-wave PAW DFT in our DFT code, on a neutral, free-standing sheet. r²SCAN+rVV10 (in TaS₂ and NbS₂, rev-vdW-DF2) relaxed the minima and paths, which the learned potential PET-MAD-S 1.6 proposed, and the other functionals are single points at its structures. The barriers are unchecked, as we found no measured one for a metal's passage through a known opening. Against related measurements, mostly on supported sheets or bulk crystals, r²SCAN+rVV10 missed two of our marks. Taking a top under the free atom's energy plus 0.3 eV as passable, it gave 4 of 5 reported outcomes (3 of them inferred with DFT's help), but not the only one that was blocked, Au at bilayer silica. For K on graphene it gave a binding 46% (0.46 eV) stronger, and a height just over 7% lower, than those on graphite, against marks of 25% and 7%. It met our marks on 6 bond lengths in graphene's holes (1.2% off on average; 4 are EXAFS fits of N-doped carbon powders) and on adatoms' sites and magnetism (5 of 6 right, but not Co's site). The search can miss a lower path or minimum. A second one, with other random starts and twice the effort, moved 5 of 58 random cases' barriers by over 0.1 eV: one down by 0.4 eV (53%), and four up by 8 to 14%. Another learned potential led DFT to a barrier over 0.1 eV lower in 2 of 27 (by 4 to 5%), and to such a deeper minimum in 1 of 28 (by 7% of its binding). Cells about twice as large moved 10 barriers by 0.05 eV on average (1.5% of their mean, but 45% of the smallest), and their binding energies by up to 7%, though the cases that depend most on the k-mesh weren't among them. In 4 cases VASP, on the same structures, differed by up to 0.02 eV in the barrier (at most 8%) and up to 0.13 eV in the binding energy (29% of that one)."], "members": [{"member": "Li", "r²SCAN+rVV10": 1.2, "HSE06+rVV10": 1.18, "rev-vdW-DF2": 1.03, "RPBE": 0.68}, {"member": "Na", "r²SCAN+rVV10": 0.8, "HSE06+rVV10": 0.73, "rev-vdW-DF2": 0.52, "RPBE": 0.17}, {"member": "Mg", "r²SCAN+rVV10": 0.26, "HSE06+rVV10": 0.3, "rev-vdW-DF2": 0.25, "RPBE": -0.05}, {"member": "Al", "r²SCAN+rVV10": 0.95, "HSE06+rVV10": 1.04, "rev-vdW-DF2": 0.89, "RPBE": 0.38}, {"member": "K", "r²SCAN+rVV10": 1.22, "HSE06+rVV10": 1.15, "rev-vdW-DF2": 0.89, "RPBE": 0.46}, {"member": "Ca", "r²SCAN+rVV10": 0.97, "HSE06+rVV10": 0.75, "rev-vdW-DF2": 0.65, "RPBE": 0.06}, {"member": "Sc", "r²SCAN+rVV10": 1.58, "HSE06+rVV10": 1.18, "rev-vdW-DF2": 1.49, "RPBE": 0.91}, {"member": "Ti", "note": "In r²SCAN+rVV10 a minimum with an atom of the sheet out of its place lies 0.9 eV deeper. In its deepest minimum the guest has taken the site of one W, which it has pushed 1.8 Å away. That minimum still counts, as that atom keeps at least half of its bonds.", "r²SCAN+rVV10": 1.74, "HSE06+rVV10": 1.72, "rev-vdW-DF2": 2.08, "RPBE": 1.11}, {"member": "V", "note": "In r²SCAN+rVV10 a minimum with an atom of the sheet out of its place lies 0.51 eV deeper. The top is a crossing of two electronic states, and not a smooth saddle. Other functionals would put that crossing elsewhere, so their single points there are probably too low.", "r²SCAN+rVV10": 1.59, "HSE06+rVV10": 1.25, "rev-vdW-DF2": 2.09, "RPBE": 1.06}, {"member": "Cr", "r²SCAN+rVV10": 0.89, "HSE06+rVV10": 0.75, "rev-vdW-DF2": 0.89, "RPBE": 0.41}, {"member": "Mn", "r²SCAN+rVV10": 0.51, "HSE06+rVV10": 0.27, "rev-vdW-DF2": 0.36, "RPBE": -0.09}, {"member": "Fe", "note": "At the top an electronic state lies 0.13 eV under the one that the band followed. Its energy is given, though the structure isn't that state's own saddle.", "r²SCAN+rVV10": 1.29, "HSE06+rVV10": 0.35, "rev-vdW-DF2": 1.53, "RPBE": 0.83}, {"member": "Co", "r²SCAN+rVV10": 1.71, "rev-vdW-DF2": 2.07, "RPBE": 1.3}, {"member": "Ni", "r²SCAN+rVV10": 2.6, "HSE06+rVV10": 1.78, "rev-vdW-DF2": 2.78, "RPBE": 2.01}, {"member": "Cu", "r²SCAN+rVV10": 1.32, "HSE06+rVV10": 0.92, "rev-vdW-DF2": 0.99, "RPBE": 0.45}, {"member": "Zn", "r²SCAN+rVV10": 0.18, "HSE06+rVV10": 0.21, "rev-vdW-DF2": 0.14, "RPBE": -0.12}, {"member": "Ga", "r²SCAN+rVV10": 0.93, "HSE06+rVV10": 0.93, "rev-vdW-DF2": 0.96, "RPBE": 0.47}, {"member": "Nb", "note": "In r²SCAN+rVV10 a minimum with an atom of the sheet out of its place lies 1.54 eV deeper. In its deepest minimum the guest has opened a bond of the sheet, and pushed one W 1.6 Å from its site. That minimum still counts, as each atom keeps at least half of its bonds.", "r²SCAN+rVV10": 2.14, "HSE06+rVV10": 2.61, "rev-vdW-DF2": 2.53, "RPBE": 1.23}, {"member": "Mo", "note": "In r²SCAN+rVV10 a minimum with an atom of the sheet out of its place lies 1.37 eV deeper.", "r²SCAN+rVV10": 0.87, "HSE06+rVV10": 1.24, "rev-vdW-DF2": 1.58, "RPBE": 0.15}, {"member": "Ru", "r²SCAN+rVV10": 2.18, "HSE06+rVV10": 1.95, "rev-vdW-DF2": 2.51, "RPBE": 1.6}, {"member": "Pd", "r²SCAN+rVV10": 2.26, "HSE06+rVV10": 1.88, "rev-vdW-DF2": 1.96, "RPBE": 1.16}, {"member": "Ag", "r²SCAN+rVV10": 0.71, "HSE06+rVV10": 0.6, "rev-vdW-DF2": 0.58, "RPBE": 0.07}, {"member": "Cd", "r²SCAN+rVV10": 0.22, "HSE06+rVV10": 0.24, "rev-vdW-DF2": 0.16, "RPBE": -0.15}, {"member": "In", "r²SCAN+rVV10": 0.91, "HSE06+rVV10": 0.92, "rev-vdW-DF2": 0.93, "RPBE": 0.39}, {"member": "Sn", "r²SCAN+rVV10": 0.98, "HSE06+rVV10": 0.98, "rev-vdW-DF2": 0.97, "RPBE": 0.46}, {"member": "Sb", "r²SCAN+rVV10": 0.25, "HSE06+rVV10": 0.31, "rev-vdW-DF2": 0.3, "RPBE": -0.08}, {"member": "Cs", "r²SCAN+rVV10": 1.46, "HSE06+rVV10": 1.41, "rev-vdW-DF2": 1.12, "RPBE": 0.62}, {"member": "Hf", "note": "In r²SCAN+rVV10 a minimum with an atom of the sheet out of its place lies 1.45 eV deeper. In its deepest minimum the guest has taken the site of one W, which it has pushed 1.9 Å away. That minimum still counts, as that atom keeps at least half of its bonds.", "r²SCAN+rVV10": 2.81, "HSE06+rVV10": 3.15, "rev-vdW-DF2": 2.41, "RPBE": 1.35}, {"member": "Ta", "note": "In r²SCAN+rVV10 a minimum with an atom of the sheet out of its place lies 2.36 eV deeper.", "r²SCAN+rVV10": 2.63, "HSE06+rVV10": 2.59, "rev-vdW-DF2": 2.76, "RPBE": 1.9}, {"member": "W", "note": "In r²SCAN+rVV10 a minimum with an atom of the sheet out of its place lies 1.44 eV deeper. In its deepest minimum the guest has opened a bond of the sheet, and pushed one W 1.5 Å from its site. That minimum still counts, as each atom keeps at least half of its bonds.", "r²SCAN+rVV10": 2.71, "HSE06+rVV10": 3.17, "rev-vdW-DF2": 3.07, "RPBE": 1.65}, {"member": "Re", "note": "In r²SCAN+rVV10 a minimum with an atom of the sheet out of its place lies 1.17 eV deeper.", "r²SCAN+rVV10": 1.98, "HSE06+rVV10": 2.01, "rev-vdW-DF2": 2.08, "RPBE": 0.76}, {"member": "Ir", "r²SCAN+rVV10": 2.7, "HSE06+rVV10": 2.55, "rev-vdW-DF2": 2.94, "RPBE": 1.7}, {"member": "Pt", "r²SCAN+rVV10": 2.69, "HSE06+rVV10": 2.58, "rev-vdW-DF2": 2.66, "RPBE": 1.74}, {"member": "Au", "r²SCAN+rVV10": 0.95, "HSE06+rVV10": 0.81, "rev-vdW-DF2": 0.86, "RPBE": 0.25}, {"member": "Pb", "r²SCAN+rVV10": 0.92, "HSE06+rVV10": 0.95, "rev-vdW-DF2": 0.94, "RPBE": 0.42}, {"member": "Bi", "r²SCAN+rVV10": 0.29, "HSE06+rVV10": 0.34, "rev-vdW-DF2": 0.33, "RPBE": -0.06}]}]}